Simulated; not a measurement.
{"formula": "Ba3Bi2MgO9", "space_group": "P-3m1", "property": "vacancy", "of": {"defect": "Mg vacancy", "charge": 0}, "method": {"name": "r²SCAN supercell, relaxed in a fixed cell", "program": "dft", "known_error": "In 25 pure metals the vacancy's energy was 0.3 eV from the measured one on average and up to 1.1 eV off; no alloy or metallic compound was checked, and of magnetic compounds only two oxides, whose O vacancies were 0.3 and 0.9 eV too high."}, "notes": ["The values leave out spin–orbit coupling."], "caution": "The crystal's structure or ground state is in some doubt; see the notes after the results.", "structure": {"cell": {"a": 5.932, "c": 7.28}, "sites": [["Ba", "1a", 0, 0, 0], ["Ba", "2d", "1/3", "2/3", 0.3409], ["Bi", "2d", "1/3", "2/3", 0.8212], ["Mg", "1b", 0, 0, 0.5], ["O", "3e", 0.5, 0, 0], ["O", "6i", 0.1659, 0.8341, 0.6682]], "relaxed_in": "r²SCAN", "starting_structure": "a calculated one from the Alexandria database"}, "values": {"formation_energy_with_its_atom_put_in_its_element_eV": null, "element_as": null, "change_of_net_moment_muB": null}, "ground_state": {"method": "r²SCAN", "program": "dft", "energy_above_hull_meV_per_atom": 0, "magnetic_order": "none"}, "notes_on_the_results": {"notes": ["Its energy isn't settled. One Ba lies 6.9 Å away, about as far as the supercell reaches, yet its bond to one O, which is 4.7 Å from the defect, goes from 3.02 to 3.34 Å. So the distortion may be that of the defect and its copies together, and a lone one's may differ. It seems to shift the Fermi level of so small a supercell, which can make its energy far too high. In a supercell of 60 atoms that repeats every 9.4 Å, the calculation gave 9.36 eV for the vacancy, against hcp Mg (space group P6_3/mmc). A lone vacancy's energy in this crystal may be very different, so nothing here counts as a value. A learned potential (PET-OMat) gave DFT its first guess.", "The remaining notes are on the crystal's structure and ground state.", "The ground state's bands, in r²SCAN, touch or overlap only slightly, and that functional can close a real gap."]}, "run_times": {"this_property": ["The learned potential PET-OMat, relaxations of a supercell with a vacancy (59 atoms, 1 defect position): 51 s on 16 vCPUs (AMD EPYC).", "r²SCAN relaxation in a fixed cell, 3 runs (24 k-points): from 27 s (59 atoms, 5 steps) to 85 s (60 atoms, 6 steps) on 16 vCPUs (AMD EPYC), summing to 2.6 min.", "r²SCAN single point, 3 runs: from 20 s (59 atoms, 24 k-points) to 3.0 min (59 atoms, 150 k-points) on 16 vCPUs (AMD EPYC), summing to 4.2 min.", "r²SCAN single point (15 atoms, 96 k-points): 25 s on 4 vCPUs (AMD EPYC).", "Together these used 2.1 vCPU-hours.", "Its runs, timed or not, include those on the perfect crystal, but not any shared ones behind its element's energy."]}}